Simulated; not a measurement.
{"material": "amorphous Hf₃₆Al₃₅Zr₂₉ oxynitride with 38% N", "nominal_atomic_percent": {"Al": 13.81, "Hf": 14.21, "N": 23.0, "O": 37.53, "Zr": 11.45}, "how_its_cells_were_made": "The learned potential PET-MAD-S 1.6 cooled 6 melts of about 101 atoms (starting temperature 4200 to 4500 K) at 93 to 99 K/ps, with its pressure corrected to DFT's, to 45% of their starting temperature, and then to 300 K in a few ps. VASP, in r²SCAN+rVV10 without spin, then relaxed each glass's atoms and volume at 0 K. Springs kept the hot anions from pairing. So fast a quench leaves more disorder than a real glass has, and the composition may really crystallise or unmix.", "cell": "Number 6 of 6. One cell's values scatter about the glass's.", "atoms_in_the_cell": {"Al": 13, "Hf": 14, "N": 23, "O": 37, "Zr": 12}, "structure": {"method": "A learned potential's quench, last relaxed in r²SCAN+rVV10 by our DFT code.", "cubic_cell_side_angstrom": 10.76, "positions_angstrom": {"Al": [[8.16, 3.85, 8.84], [3.92, 1.28, 3.24], [9.77, 3.65, 0.76], [10.51, 5.16, 8.85], [6.8, 4.26, 2.03], [2.65, 5.35, 7.32], [2.26, 3.76, 10.12], [5.0, 7.05, 1.43], [0.55, 9.22, 10.64], [3.57, 8.14, 7.33], [9.86, 4.13, 3.59], [6.98, 5.61, 4.81], [2.83, 10.29, 5.29]], "Hf": [[2.4, 9.15, 2.34], [2.0, 4.06, 2.13], [5.0, 4.38, 10.22], [0.94, 10.44, 7.61], [4.6, 3.94, 4.87], [5.45, 8.99, 3.37], [9.03, 0.63, 9.45], [9.93, 5.8, 6.07], [6.14, 6.3, 7.79], [10.69, 9.37, 4.51], [5.96, 8.92, 10.08], [8.02, 8.24, 5.15], [7.82, 6.13, 10.74], [9.26, 2.31, 6.54]], "N": [[7.42, 7.54, 9.41], [9.22, 4.7, 10.09], [6.69, 4.84, 9.06], [9.57, 1.85, 0.22], [1.26, 7.68, 0.59], [2.07, 1.08, 6.0], [2.4, 0.49, 8.65], [6.23, 8.56, 1.43], [10.39, 9.6, 9.1], [3.91, 7.71, 2.79], [6.85, 0.26, 2.54], [6.1, 5.63, 1.01], [1.14, 8.0, 3.37], [1.73, 2.44, 0.57], [3.73, 10.26, 3.68], [7.84, 6.81, 6.62], [8.81, 9.49, 3.59], [0.67, 5.29, 3.44], [1.56, 4.95, 8.89], [3.8, 2.83, 9.46], [6.59, 9.82, 5.23], [3.2, 4.94, 0.56], [0.98, 0.01, 3.28]], "O": [[9.44, 9.28, 6.38], [3.33, 4.94, 3.68], [10.18, 6.69, 8.02], [8.94, 7.28, 1.33], [6.21, 4.47, 3.64], [5.24, 8.29, 8.07], [2.34, 8.07, 8.55], [10.09, 9.95, 0.97], [9.89, 7.35, 4.79], [6.6, 7.24, 4.08], [10.66, 2.73, 2.67], [3.96, 9.6, 6.43], [4.36, 7.66, 10.62], [1.2, 5.7, 6.16], [7.5, 10.0, 8.23], [10.44, 3.38, 5.22], [4.15, 5.7, 8.63], [2.54, 2.43, 3.33], [4.31, 1.2, 1.53], [10.33, 1.15, 7.82], [5.16, 1.32, 7.18], [4.95, 2.12, 4.36], [0.39, 4.83, 1.0], [5.05, 10.75, 10.1], [9.45, 4.22, 7.53], [7.6, 2.06, 5.6], [1.84, 10.33, 0.6], [8.07, 2.15, 8.45], [1.46, 9.26, 5.93], [9.86, 0.81, 5.1], [8.62, 4.19, 2.1], [6.3, 3.06, 0.78], [3.32, 3.86, 6.52], [8.64, 5.0, 4.64], [3.42, 6.74, 6.27], [7.57, 10.44, 10.69], [5.84, 5.1, 6.08]], "Zr": [[3.17, 1.03, 10.45], [8.95, 8.34, 8.13], [0.36, 1.07, 1.41], [6.21, 1.05, 0.83], [2.59, 6.72, 10.05], [3.38, 1.97, 7.47], [5.85, 10.26, 7.08], [2.15, 6.45, 4.44], [7.76, 0.51, 4.33], [0.05, 6.73, 1.98], [0.91, 1.76, 4.48], [8.24, 9.35, 1.66]]}}, "density": {"method": "The volume that VASP's r²SCAN+rVV10 gave after the learned potential's quench.", "known_error": "It was 4% from the measured density (root mean square) in 45 oxide glasses and dense films.", "g_per_cm3": 6.48}, "thermal_conductivity": {"method": "Calculated by the harmonic theory of Allen and Feldman, in r²SCAN+rVV10 without spin, by our plane-wave PAW DFT code. That relaxed the cell's atoms again at its volume, to 0.003 eV/Å, and found its force constants by perturbation theory, at 500 eV and Γ. They were interpolated to 4×4×4 wavevectors, with the long-ranged forces of the Born charges. A mode's diffusivity sums its couplings to the others by the heat flux, and we gave that sum's delta function a Gaussian's standard deviation of 1.3 meV, which is four spacings of the lower half of the modes. The modes have Bose–Einstein statistics, and the structure is frozen at every temperature. Anharmonicity, the long free paths of sound waves, any electrons' heat and a film's interfaces are left out.", "known_error": "It usually reads low, and it failed its check on films. For about 55 bulk oxide glasses at room temperature, it gave a median 0.8 of the measured value, and 0.65 to 1.1 for eight in ten. About a quarter of those were measured as diffusivities, which we multiplied by our own heat capacities. For 19 oxide and nitride films the median was 0.8 too, but that range was 0.5 to 1.6, and it predicted the changes between one laboratory's films no better than assuming none. In–Zn and In–Ga–Zn oxides read 0.45 to 0.75, and no oxide of Hf or Zr could be checked. Other temperatures are nearly unchecked, and the cold values can be much lower still, as Si₃N₄'s was at 100 K.", "at_300_k_w_per_m_k": 0.827, "along_x_y_and_z_at_300_k_w_per_m_k": [0.783, 0.823, 0.874], "by_temperature_w_per_m_k": {"100 K": 0.375, "150 K": 0.537, "200 K": 0.663, "250 K": 0.757, "300 K": 0.827, "400 K": 0.916, "500 K": 0.967, "600 K": 0.998}}, "dielectric_response": {"method": "Perturbation theory in r²SCAN+rVV10 by our DFT code, on a shifted 2×2×2 mesh, with the ions' part from the harmonic modes at Γ. One soft mode can dominate that part in a cell.", "known_error": "These weren't themselves checked against measurements. In 356 oxide cells both constants were a median 2% above those of a method in VASP, whose static constant erred by about 25% against measured oxides. That one was 1.6 to 1.8 times too high for five of nine films with much La or Zr, and only 0.4 to 0.6 of the four highest measured constants, those of Nb₂O₅, SrTa₂O₆, LaLuO₃ and a bismuth borate.", "electronic_dielectric_constant": 4.98, "static_dielectric_constant": 19.5, "mean_born_charges_e": {"Al": 2.89, "Hf": 4.76, "N": -3.05, "O": -2.48, "Zr": 4.81}}, "run_times": ["r²SCAN+rVV10 relaxation, perturbation theory with a field and Allen–Feldman sums in our DFT code (99 atoms): 636 s on 16 vCPUs (AMD EPYC)."]}